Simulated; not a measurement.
{"material": "SrSnO₃/BaHf₀.₇₅Sn₀.₂₅O₃ on SrSnO₃(001)", "family": "junctions of perovskite oxides", "design": {"substrate": "SrSnO3", "face": "001", "first": "SrSnO3", "second": "BaHf0.75Sn0.25O3"}, "junction": "SrSnO₃/BaHf₀.₇₅Sn₀.₂₅O₃ on SrSnO₃(001)", "structure": "perovskite", "substrate": "SrSnO₃", "face": "(001)", "method": {"program": "dft", "version": "0.2.0 for most permittivities and relaxations of superlattices", "settings": "PAW at 520 eV. Each layer is relaxed in r²SCAN as a strained bulk crystal. Its band edges are those of a dielectric-dependent hybrid, which is PBE0 with its share of exact exchange set once to the inverse of the layer's electronic permittivity in r²SCAN. r²SCAN adds the shifts from a finer k-mesh and from spin–orbit coupling. The potentials at the atoms of an r²SCAN superlattice line up the two layers, whose middles are held while the interfaces relax, and the barriers are the mean of its two interfaces'."}, "check_against_measurements": {"summary": "The barrier for holes was compared with five measured junctions (Schafranek et al., 2011; Treske et al., 2015; Baniecki et al., 2017; Kim et al., 2019; Hoffmann et al., 2026), which are too few for a verdict. Two of the five are photoemission values that their authors think 0.3 and 0.4 eV too small, and two more junctions were left out since laboratories disagree. Its mean error was 0.58 eV in a value, more than the measured values' mean size of 0.34 eV, and 0.43 eV in a change between two junctions, which beats predicting no change (0.73 eV) only through one of the five. Two barriers calculated as 1.1 eV were measured as 0.16 and 0.30 eV, and one calculated as −0.54 eV as 0.15 eV. HSE06, which hadn't been chosen beforehand, did better on the same five, with 0.37 eV in a value and 0.16 eV in a change. The barrier for electrons did worse than predicting no change, with a mean error of 1.2 eV on six junctions, whose values were derived from valence offsets and gaps, or from tunnelling fits that their authors call underestimates (Kim et al., 2017 and 2019; Cho et al., 2021). Alloys and the gaps are unchecked.", "properties": {"barrier for holes": {"bar": "missed, with too few cases, an error in a change of 0.43 eV, against a bar of 0.35 and 0.73 for predicting no change, and an error in a value of 0.58 eV, against a bar of 0.17", "least_change_taken_as_resolved": "0.75 eV"}}, "failed": {"barrier for electrons": "an error in a change of 0.83 eV, against a bar of 0.13 and 0.27 for predicting no change"}}, "warnings": "An alloy is one small ordered cell, the interfaces are undoped, and the atoms don't vibrate. Whether a layer could be grown, or would relax its strain, separate or take another structure, is untested. Each bulk layer keeps a centre of inversion, so a ferroelectric is calculated unpolarised. The superlattice's free planes can polarise. In five junctions with a titanate, barring their moves in the plane changed the r²SCAN line-up by up to 0.05 eV. Relaxed in the DFT code's r²SCAN, eleven alloys' lattice constants lay from 0.1% below to 0.8% above the interpolated ones, so an alloy's strains can be out by that much. Two B cations in equal amounts are in rock-salt order, whose gap may be far from a random alloy's. The layers share an AO plane at one interface and a BO₂ plane at the other, and the barriers are the mean of the two. Those planes leave no charge even where the cations' valences differ, so any electron gas is left out.", "definitions": "The barrier for electrons is the second layer's conduction edge less the first's, and that for holes is the first's valence edge less the second's. Of the four methods, the last is the result, and the only one that the check against measurements speaks of. The substrate only sets the lattice in the plane. Strain is positive under tension, against a lattice that in an alloy is interpolated linearly between calculated ones.", "barriers_from_the_first_layer_into_the_second_eV": {"r²SCAN": {"electrons": 2.111, "holes": 0.083}, "HSE06": {"electrons": 2.294, "holes": 0.026}, "dielectric-dependent hybrid": {"electrons": 2.276, "holes": -0.089}, "that hybrid with spin–orbit coupling": {"electrons": 2.188, "holes": -0.136}}, "calculated_alignment": "staggered (type II)", "layers": [{"material": "SrSnO₃", "is_an_ordered_model_of_an_alloy": false, "strains_along_the_cell_vectors_in_the_plane_percent": [0.0, 0.0], "principal_strains_in_the_plane_percent": [0.0, 0.0], "strain_along_the_growth_percent": -0.06, "mean_bonds_A": {"Sn–O": 2.06}, "mean_B_O_B_angles_degrees": {"in the plane": 158.3, "across the plane": 158.1}, "electronic_permittivity_r2scan": 3.98, "share_of_exact_exchange": 0.251, "orbitals_of_the_edges_r2scan": {"valence": {"O 2p": 0.992, "Sr 4p": 0.006}, "conduction": {"O 2s": 0.236, "O 2p": 0.208, "Sn 5s": 0.456, "Sr 4s": 0.007, "Sr 5s": 0.092}}, "gap_eV": {"r²SCAN": 2.631, "HSE06": 3.542, "dielectric-dependent hybrid": 4.276, "that hybrid with spin–orbit coupling": 4.281}, "structure_before_relaxing_A": {"symbols": ["O", "O", "O", "O", "O", "O", "O", "O", "O", "O", "O", "O", "Sn", "Sn", "Sn", "Sn", "Sr", "Sr", "Sr", "Sr"], "cell": [[5.723, 0.0, 0.0], [0.0, 5.723, 0.0], [0.0, 0.0, 8.094]], "positions": [[1.287675, 1.573825, -0.202339], [4.149175, 1.287675, 0.202339], [1.573825, 4.435325, -0.202339], [4.435325, 4.149175, 0.202339], [0.286166, 0.0, 2.0235], [2.575334, 2.8615, 2.0235], [1.287675, 1.573825, 4.249339], [4.149175, 1.287675, 3.844661], [1.573825, 4.435325, 4.249339], [4.435325, 4.149175, 3.844661], [-0.286166, 0.0, 6.0705], [3.147666, 2.8615, 6.0705], [0.0, 0.0, 0.0], [2.8615, 2.8615, 0.0], [0.0, 0.0, 4.047], [2.8615, 2.8615, 4.047], [2.8615, 0.0, 2.0235], [0.0, 2.8615, 2.0235], [2.8615, 0.0, 6.0705], [0.0, 2.8615, 6.0705]]}, "structure_after_relaxing_A": {"symbols": ["O", "O", "O", "O", "O", "O", "O", "O", "O", "O", "O", "O", "Sn", "Sn", "Sn", "Sn", "Sr", "Sr", "Sr", "Sr"], "cell": [[5.723, 0.0, 0.0], [0.0, 5.723, 0.0], [0.0, 0.0, 8.089537]], "positions": [[1.243903, 1.615774, 7.803698], [4.105403, 1.245726, 0.285839], [1.617597, 4.477274, 7.803698], [4.479097, 4.107226, 0.285839], [0.38416, 0.076092, 2.022384], [2.47734, 2.937592, 2.022384], [1.243903, 1.615774, 4.330608], [4.105403, 1.245726, 3.758929], [1.617597, 4.477274, 4.330608], [4.479097, 4.107226, 3.758929], [5.33884, -0.076092, 6.067153], [3.24566, 2.785408, 6.067153], [0.0, 0.0, -0.0], [2.8615, 2.8615, -0.0], [-0.0, 0.0, 4.044769], [2.8615, 2.8615, 4.044769], [2.892675, -0.151391, 2.022384], [-0.031175, 2.710109, 2.022384], [2.830325, 0.151391, 6.067153], [0.031175, 3.012891, 6.067153]]}}, {"material": "BaHf₀.₇₅Sn₀.₂₅O₃", "is_an_ordered_model_of_an_alloy": true, "strains_along_the_cell_vectors_in_the_plane_percent": [-2.85, -2.85], "principal_strains_in_the_plane_percent": [-2.85, -2.85], "strain_along_the_growth_percent": 1.89, "mean_bonds_A": {"Hf–O": 2.066, "Sn–O": 2.053}, "mean_B_O_B_angles_degrees": {"in the plane": 169.7, "across the plane": 180.0}, "electronic_permittivity_r2scan": 4.28, "share_of_exact_exchange": 0.233, "orbitals_of_the_edges_r2scan": {"valence": {"O 2p": 0.991}, "conduction": {"O 2p": 0.077, "Hf 5d": 0.922}}, "gap_eV": {"r²SCAN": 4.824, "HSE06": 5.862, "dielectric-dependent hybrid": 6.463, "that hybrid with spin–orbit coupling": 6.333}, "structure_before_relaxing_A": {"symbols": ["O", "O", "O", "O", "O", "O", "O", "O", "O", "O", "O", "O", "Hf", "Hf", "Hf", "Sn", "Ba", "Ba", "Ba", "Ba"], "cell": [[5.723, 0.0, 0.0], [0.0, 5.723, 0.0], [0.0, 0.0, 8.476885]], "positions": [[1.287675, 1.573825, -0.211925], [4.149175, 1.287675, 0.211925], [1.573825, 4.435325, -0.211925], [4.435325, 4.149175, 0.211925], [0.286145, 0.0, 2.119221], [2.575355, 2.8615, 2.119221], [1.287675, 1.573825, 4.450368], [4.149175, 1.287675, 4.026517], [1.573825, 4.435325, 4.450368], [4.435325, 4.149175, 4.026517], [-0.286145, 0.0, 6.357664], [3.147645, 2.8615, 6.357664], [0.0, 0.0, 0.0], [2.8615, 2.8615, 0.0], [0.0, 0.0, 4.238443], [2.8615, 2.8615, 4.238443], [2.8615, 0.0, 2.119221], [0.0, 2.8615, 2.119221], [2.8615, 0.0, 6.357664], [0.0, 2.8615, 6.357664]]}, "structure_after_relaxing_A": {"symbols": ["O", "O", "O", "O", "O", "O", "O", "O", "O", "O", "O", "O", "Hf", "Hf", "Hf", "Sn", "Ba", "Ba", "Ba", "Ba"], "cell": [[5.723, 0.0, 0.0], [0.0, 5.723, 0.0], [-6.4e-05, 3.3e-05, 8.48814]], "positions": [[1.251362, 1.609367, 8.488257], [4.113673, 1.251426, -0.000121], [1.609262, 4.471608, 8.488261], [4.471574, 4.113666, -0.000117], [-0.000111, -2.2e-05, 2.124829], [2.861607, 2.861541, 2.120038], [1.515703, 1.358331, 4.24399], [4.36465, 1.515746, 4.244142], [1.358285, 4.207288, 4.243999], [4.207233, 4.364703, 4.244151], [5.723046, 5.6e-05, 6.363311], [2.861329, 2.861492, 6.368103], [0.0, 0.0, 0.0], [2.8615, 2.8615, 0.0], [-3.2e-05, 1.7e-05, 4.24407], [2.861468, 2.861517, 4.24407], [2.861484, 3e-05, 2.137546], [7e-06, 2.8615, 2.137521], [2.861452, 4e-06, 6.350594], [-7.1e-05, 2.861534, 6.350619]]}}], "superlattice": {"thicknesses_A": {"BaHf₀.₇₅Sn₀.₂₅O₃": 23.3, "SrSnO₃": 26.3}, "atoms_held": [1, 3, 6, 8, 11, 14, 17, 20, 23, 26, 29, 31, 34, 36, 39, 42, 45, 48, 51, 53, 56, 59, 63, 66, 70, 73, 76, 79, 82, 85, 89, 92, 95, 98, 102, 105, 108, 111, 115, 118], "structure_before_relaxing_A": {"symbols": ["O", "O", "O", "O", "O", "O", "O", "O", "O", "O", "O", "O", "O", "O", "O", "O", "O", "O", "O", "O", "O", "O", "O", "O", "O", "O", "O", "O", "O", "O", "O", "O", "O", "Hf", "Hf", "Hf", "Hf", "Hf", "Hf", "Hf", "Hf", "Sn", "Sn", "Sn", "Ba", "Ba", "Ba", "Ba", "Ba", "Ba", "Ba", "Ba", "Ba", "Ba", "Ba", "O", "O", "O", "O", "O", "O", "O", "O", "O", "O", "O", "O", "O", "O", "O", "O", "O", "O", "O", "O", "O", "O", "O", "O", "O", "O", "O", "O", "O", "O", "O", "O", "O", "O", "O", "O", "O", "O", "O", "Sn", "Sn", "Sn", "Sn", "Sn", "Sn", "Sn", "Sn", "Sn", "Sn", "Sn", "Sn", "Sn", "Sr", "Sr", "Sr", "Sr", "Sr", "Sr", "Sr", "Sr", "Sr", "Sr", "Sr", "Sr", "Sr"], "cell": [[5.723, 0.0, 0.0], [0.0, 5.723, 0.0], [-0.000176, 9.1e-05, 49.63338]], "positions": [[1.251426, 1.609334, 0.000117], [1.251362, 1.609367, 8.488257], [1.251298, 1.6094, 16.976397], [4.113609, 1.251459, 8.488019], [4.113545, 1.251492, 16.976159], [1.609326, 4.471575, 0.000121], [1.609262, 4.471608, 8.488261], [1.609198, 4.471641, 16.976401], [4.47151, 4.113699, 8.488023], [4.471446, 4.113732, 16.976163], [5.722889, 5.722978, 2.124829], [5.722825, 5.723011, 10.612969], [5.722761, 4.4e-05, 19.101109], [2.861607, 2.861541, 2.120038], [2.861543, 2.861574, 10.608178], [2.861479, 2.861607, 19.096318], [1.515703, 1.358331, 4.24399], [1.515639, 1.358364, 12.73213], [1.515575, 1.358397, 21.22027], [4.36465, 1.515746, 4.244142], [4.364586, 1.515779, 12.732282], [4.364522, 1.515812, 21.220422], [1.358285, 4.207288, 4.243999], [1.358221, 4.207321, 12.732139], [1.358157, 4.207354, 21.220279], [4.207233, 4.364703, 4.244151], [4.207169, 4.364736, 12.732291], [4.207105, 4.364769, 21.220431], [4.6e-05, 5.6e-05, 6.363311], [-1.8e-05, 8.9e-05, 14.851451], [2.861329, 2.861492, 6.368103], [2.861265, 2.861525, 14.856243], [2.861201, 2.861558, 23.344383], [0.0, -0.0, -0.0], [5.722936, 3.3e-05, 8.48814], [5.722872, 6.6e-05, 16.97628], [2.861436, 2.861533, 8.48814], [2.861372, 2.861566, 16.97628], [5.722968, 1.7e-05, 4.24407], [5.722904, 5e-05, 12.73221], [5.72284, 8.3e-05, 21.22035], [2.861468, 2.861517, 4.24407], [2.861404, 2.86155, 12.73221], [2.86134, 2.861583, 21.22035], [2.861484, 3e-05, 2.137546], [2.86142, 6.3e-05, 10.625686], [2.861356, 9.6e-05, 19.113826], [7e-06, 2.8615, 2.137521], [5.722943, 2.861533, 10.625661], [5.722879, 2.861566, 19.113801], [2.861452, 5.723004, 6.350594], [2.861388, 3.7e-05, 14.838734], [5.722929, 2.861534, 6.350619], [5.722865, 2.861567, 14.838759], [5.722801, 2.8616, 23.326899], [1.243727, 1.615865, 25.07893], [1.243727, 1.615865, 33.168467], [1.243727, 1.615865, 41.258004], [4.105227, 1.245817, 25.650608], [4.105227, 1.245817, 33.740145], [4.105227, 1.245817, 41.829682], [4.105403, 1.245726, 0.285839], [1.617421, 4.477365, 25.07893], [1.617421, 4.477365, 33.168467], [1.617421, 4.477365, 41.258004], [4.478921, 4.107317, 25.650608], [4.478921, 4.107317, 33.740145], [4.478921, 4.107317, 41.829682], [4.479097, 4.107226, 0.285839], [0.383984, 0.076183, 27.387153], [0.383984, 0.076183, 35.47669], [0.383984, 0.076183, 43.566227], [2.477164, 2.937683, 27.387153], [2.477164, 2.937683, 35.47669], [2.477164, 2.937683, 43.566227], [1.243727, 1.615865, 29.695377], [1.243727, 1.615865, 37.784914], [1.243727, 1.615865, 45.874451], [4.105227, 1.245817, 29.123698], [4.105227, 1.245817, 37.213235], [4.105227, 1.245817, 45.302772], [1.617421, 4.477365, 29.695377], [1.617421, 4.477365, 37.784914], [1.617421, 4.477365, 45.874451], [4.478921, 4.107317, 29.123698], [4.478921, 4.107317, 37.213235], [4.478921, 4.107317, 45.302772], [5.338664, 5.646999, 23.342385], [5.338664, 5.646999, 31.431922], [5.338664, 5.646999, 39.521459], [5.338664, 5.646999, 47.610996], [3.245484, 2.785499, 31.431922], [3.245484, 2.785499, 39.521459], [3.245484, 2.785499, 47.610996], [5.722824, 9.1e-05, 25.364769], [5.722824, 9.1e-05, 33.454306], [5.722824, 9.1e-05, 41.543843], [2.861324, 2.861591, 25.364769], [2.861324, 2.861591, 33.454306], [2.861324, 2.861591, 41.543843], [2.8615, 2.8615, -0.0], [5.722824, 9.1e-05, 29.409538], [5.722824, 9.1e-05, 37.499075], [5.722824, 9.1e-05, 45.588612], [2.861324, 2.861591, 29.409538], [2.861324, 2.861591, 37.499075], [2.861324, 2.861591, 45.588612], [2.892499, 5.5717, 27.387153], [2.892499, 5.5717, 35.47669], [2.892499, 5.5717, 43.566227], [5.691649, 2.7102, 27.387153], [5.691649, 2.7102, 35.47669], [5.691649, 2.7102, 43.566227], [2.830149, 0.151482, 23.342385], [2.830149, 0.151482, 31.431922], [2.830149, 0.151482, 39.521459], [2.830149, 0.151482, 47.610996], [0.030999, 3.012982, 31.431922], [0.030999, 3.012982, 39.521459], [0.030999, 3.012982, 47.610996]]}, "structure_after_relaxing_A": {"symbols": ["O", "O", "O", "O", "O", "O", "O", "O", "O", "O", "O", "O", "O", "O", "O", "O", "O", "O", "O", "O", "O", "O", "O", "O", "O", "O", "O", "O", "O", "O", "O", "O", "O", "Hf", "Hf", "Hf", "Hf", "Hf", "Hf", "Hf", "Hf", "Sn", "Sn", "Sn", "Ba", "Ba", "Ba", "Ba", "Ba", "Ba", "Ba", "Ba", "Ba", "Ba", "Ba", "O", "O", "O", "O", "O", "O", "O", "O", "O", "O", "O", "O", "O", "O", "O", "O", "O", "O", "O", "O", "O", "O", "O", "O", "O", "O", "O", "O", "O", "O", "O", "O", "O", "O", "O", "O", "O", "O", "O", "Sn", "Sn", "Sn", "Sn", "Sn", "Sn", "Sn", "Sn", "Sn", "Sn", "Sn", "Sn", "Sn", "Sr", "Sr", "Sr", "Sr", "Sr", "Sr", "Sr", "Sr", "Sr", "Sr", "Sr", "Sr", "Sr"], "cell": [[5.723, 0.0, 0.0], [0.0, 5.723, 0.0], [-0.000176, 9.1e-05, 49.63338]], "positions": [[1.296326, 1.60226, -0.149608], [1.251362, 1.609367, 8.488257], [1.249895, 1.611569, 16.960385], [4.113609, 1.251459, 8.488019], [4.119178, 1.260333, 16.988065], [1.588667, 4.450655, -0.15225], [1.609262, 4.471608, 8.488261], [1.607475, 4.473251, 16.956293], [4.47151, 4.113699, 8.488023], [4.465053, 4.121292, 16.988555], [5.817532, 5.734368, 2.132852], [5.722825, 5.723011, 10.612969], [5.763119, -0.0049, 19.100743], [2.753136, 2.875888, 2.131497], [2.861543, 2.861574, 10.608178], [2.812144, 2.863701, 19.091899], [1.510606, 1.363089, 4.291496], [1.515639, 1.358364, 12.73213], [1.575729, 1.299515, 21.30921], [4.352101, 1.507092, 4.208832], [4.364586, 1.515779, 12.732282], [4.411192, 1.561092, 21.123131], [1.360336, 4.212302, 4.293505], [1.358221, 4.207321, 12.732139], [1.33037, 4.179276, 21.272201], [4.215283, 4.354978, 4.210389], [4.207169, 4.364736, 12.732291], [4.146262, 4.424865, 21.183], [-0.020822, 0.002409, 6.366301], [-1.8e-05, 8.9e-05, 14.851451], [2.883504, 2.862806, 6.371139], [2.861265, 2.861525, 14.856243], [3.00802, 2.794207, 23.297675], [-0.01324, 0.024087, 0.013493], [5.722936, 3.3e-05, 8.48814], [5.725968, 0.002092, 16.974148], [2.861436, 2.861533, 8.48814], [2.856502, 2.863786, 16.972798], [5.730795, 0.000752, 4.248239], [5.722904, 5e-05, 12.73221], [5.713874, 0.003334, 21.216422], [2.85395, 2.86244, 4.251364], [2.861404, 2.86155, 12.73221], [2.868871, 2.862744, 21.207956], [2.867248, -0.004607, 2.141716], [2.86142, 6.3e-05, 10.625686], [2.862269, 0.005514, 19.114237], [-0.009742, 2.858971, 2.143979], [5.722943, 2.861533, 10.625661], [5.721409, 2.869471, 19.098341], [2.862711, 5.721509, 6.352928], [2.861388, 3.7e-05, 14.838734], [5.720884, 2.860046, 6.353288], [5.722865, 2.861567, 14.838759], [5.736329, 2.874455, 23.293911], [1.258176, 1.595619, 25.235819], [1.243727, 1.615865, 33.168467], [1.243564, 1.616596, 41.257894], [4.107503, 1.218518, 25.543968], [4.105227, 1.245817, 33.740145], [4.10489, 1.245241, 41.829032], [4.135502, 1.300447, 0.146842], [1.674574, 4.506418, 25.1285], [1.617421, 4.477365, 33.168467], [1.618257, 4.477941, 41.256971], [4.495691, 4.081673, 25.576217], [4.478921, 4.107317, 33.740145], [4.480409, 4.106817, 41.828486], [4.44404, 4.150328, 0.145954], [0.338046, 0.026899, 27.392738], [0.383984, 0.076183, 35.47669], [0.378673, 0.075022, 43.5598], [2.527123, 2.944282, 27.389152], [2.477164, 2.937683, 35.47669], [2.484989, 2.939563, 43.56229], [1.235925, 1.619647, 29.667714], [1.243727, 1.615865, 37.784914], [1.226293, 1.634904, 45.851543], [4.097119, 1.230612, 29.124144], [4.105227, 1.245817, 37.213235], [4.089553, 1.22768, 45.327366], [1.625192, 4.478593, 29.691461], [1.617421, 4.477365, 37.784914], [1.638635, 4.496754, 45.85673], [4.495022, 4.086095, 29.150457], [4.478921, 4.107317, 37.213235], [4.497313, 4.088804, 45.329172], [5.530021, 5.722656, 23.305261], [5.342447, 5.651437, 31.434639], [5.338664, 5.646999, 39.521459], [5.431897, 5.681136, 47.60037], [3.241677, 2.775426, 31.434144], [3.245484, 2.785499, 39.521459], [3.184806, 2.806393, 47.604563], [5.74729, -0.026485, 25.363074], [5.722824, 9.1e-05, 33.454306], [5.722377, 8.4e-05, 41.539977], [2.860188, 2.845119, 25.36013], [2.861324, 2.861591, 33.454306], [2.862546, 2.861792, 41.541556], [2.874723, 2.884412, 0.021933], [5.718242, -0.00832, 29.41402], [5.722824, 9.1e-05, 37.499075], [5.731494, -0.002473, 45.578177], [2.868819, 2.859951, 29.412186], [2.861324, 2.861591, 37.499075], [2.856302, 2.85995, 45.584987], [2.880524, 5.584494, 27.360217], [2.892499, 5.5717, 35.47669], [2.892323, 5.570432, 43.5666], [5.710974, 2.707203, 27.394104], [5.691649, 2.7102, 35.47669], [5.693964, 2.709132, 43.566288], [2.886001, 0.047531, 23.286401], [2.830982, 0.149775, 31.430097], [2.830149, 0.151482, 39.521459], [2.861129, 0.1288, 47.617288], [0.032122, 3.009243, 31.428698], [0.030999, 3.012982, 39.521459], [0.014027, 2.984217, 47.617693]]}}, "run_times": ["r²SCAN relaxation of a strained layer in the DFT code, 4 runs (20 atoms): 24 to 193 s each on 16 vCPUs (AMD EPYC, Intel Xeon).", "r²SCAN bands and permittivity of a strained layer in the DFT code, 2 runs (20 atoms): 63 to 255 s each on 16 vCPUs (AMD EPYC, Intel Xeon).", "r²SCAN, HSE06, dielectric-dependent hybrid and spin–orbit levels of a strained layer in the DFT code, 2 runs (20 atoms): 184 to 379 s each on 16 vCPUs (Intel Xeon).", "r²SCAN relaxation of the superlattice (120 atoms): 571 s on 16 vCPUs (Intel Xeon)."]}